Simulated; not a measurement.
{"formula": "C10H13N3O7", "space_group": "P2_1", "property": "Bader charges", "method": {"name": "r²SCAN+rVV10, with Bader's analysis of the density", "program": "our DFT code", "known_error": "In our tests on over 100 crystals, our DFT code's and VASP's mean charges of an element differed by 0.01 e in the median, and by about 0.3 e at most, in perchlorates, where our DFT code's match a calculation with all the electrons."}, "notes": ["Sites are numbered by element in the order of the structure's list, and are given only where an element's atoms differ by 0.05 e or more.", "A Bader charge is not an oxidation state: in a salt it's usually smaller, and in an alloy it also counts how the atoms share the space.", "Our own script averages the atoms' charges, and gives any maximum of the density on a bond between two like atoms of a non-metal or metalloid to those atoms.", "The remaining notes are on the crystal's structure and ground state.", "In a crystal of molecules, the gap in r²SCAN+rVV10 was typically 35 to 45% narrower than by G₀W₀ in our tests."], "structure": {"cell": {"a": 5.351, "b": 8.046, "c": 14.919, "beta": 96.64}, "sites": [["C", "2a", 0.0026, 0.0152, 0.1944], ["C", "2a", 0.0162, 0.938, 0.0385], ["C", "2a", 0.0965, 0.4286, 0.8826], ["C", "2a", 0.0755, 0.9234, 0.3557], ["C", "2a", 0.1122, 0.5, 0.7188], ["C", "2a", 0.1062, 0.7378, 0.3451], ["C", "2a", 0.2161, 0.1147, 0.1911], ["C", "2a", 0.2294, 0.0359, 0.0377], ["C", "2a", 0.2548, 0.5306, 0.2533], ["C", "2a", 0.3312, 0.1258, 0.1129], ["H", "2a", -0.0041, 0.5792, 0.54], ["H", "2a", 0.0566, 0.371, 1.0218], ["H", "2a", 0.1172, 0.8954, 0.4956], ["H", "2a", 0.1835, 0.4105, 0.5482], ["H", "2a", 0.1611, 0.6235, 0.6954], ["H", "2a", 0.0847, 0.4618, 0.2624], ["H", "2a", 0.2631, 0.3527, 0.8803], ["H", "2a", 0.2579, 0.9818, 0.3541], ["H", "2a", 0.2855, 0.4267, 0.7283], ["H", "2a", 0.2932, 0.1824, 0.2509], ["H", "2a", 0.4133, 0.4825, 0.2984], ["H", "2a", 0.2961, 0.5275, 0.1838], ["H", "2a", 0.4966, 0.2019, 0.1095], ["O", "2a", 0.032, 0.6354, 0.3953], ["O", "2a", 0.2676, 0.9588, 0.8908], ["O", "2a", 0.2203, 0.7047, 0.2729], ["O", "2a", 0.2608, 0.2517, 0.4112], ["O", "2a", 0.3334, 0.7791, 0.5821], ["O", "2a", 0.4753, 0.3478, 0.5327], ["O", "2a", 0.471, 0.6414, 0.046], ["N", "2a", -0.0022, 0.9547, 0.4459], ["N", "2a", 0.3498, 0.0456, 0.9554], ["N", "2a", 0.4659, 0.2915, 0.4531]], "relaxed_in": "r²SCAN+rVV10", "starting_structure": "a measured one from the Crystallography Open Database"}, "values": {"mean_charges_e": {"C": 0.26, "H": 0.18, "O": -0.73, "N": 0.03}, "charges_of_unlike_sites_e": {"C1": 0.0, "C2": 0.02, "C3": 0.0, "C4": 0.35, "C5": 0.0, "C6": 1.69, "C7": -0.02, "C8": 0.22, "C9": 0.4, "C10": -0.01, "H1": 0.5, "H2": 0.11, "H3": 0.51, "H4": 0.53, "H5": 0.09, "H6": 0.08, "H7": 0.08, "H8": 0.11, "H9": 0.04, "H10": 0.09, "H11": 0.07, "H12": 0.08, "H13": 0.12, "O1": -1.23, "O2": -0.49, "O3": -1.16, "O4": -0.56, "O5": -0.57, "O6": -0.61, "O7": -0.5, "N1": -1.15, "N2": 0.34, "N3": 0.89}, "mean_basin_volumes_Å3": {"C": 9.4, "H": 5.3, "O": 16.4, "N": 8.4}}, "ground_state": {"method": "r²SCAN+rVV10", "program": "our DFT code", "energy_above_hull_meV_per_atom": 411, "magnetic_order": "none"}, "notes_on_the_results": {"notes": ["The basins leave out 5% of the cell, where the density is under 0.001 electrons per bohr³.", "The remaining notes are on the crystal's structure and ground state.", "Its volume ends 8% smaller than in the measured structure from which it began. The calculation leaves out thermal and zero-point expansion."]}, "run_times": {"this_property": ["Our DFT code, r²SCAN+rVV10 single point with Bader charges (66 atoms, 60 k-points): 58 s on 16 vCPUs (Intel Xeon)."]}}